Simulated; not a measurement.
{"what": "One Ar atom of 50 eV hits bare Cu(111), along the normal, as an ion from a plasma would", "aimed_at": "a point 0.1 Å from the highest Cu atom", "series": "Other records change one of the energy, the projectile, the angle, the aim and the surface.", "method": "Born–Oppenheimer dynamics on r²SCAN forces from plane-wave PAW DFT in VASP, at a cutoff of 400 eV, with the PAW files Cu and Ar_GW, the Γ point, Gaussian smearing of 0.2 eV and no dipole correction. Our script moved the atoms by velocity Verlet, with a varying time step. The slab was relaxed in r²SCAN, to forces of 0.03 eV/Å, and starts at rest, with no thermal or zero-point motion. The Ar arrives as a neutral atom with 50 eV far from the surface, and stands for an ion that has been neutralised on its way in. The atoms at the slab's back are on weak springs, with friction and a mass of at least 16 daltons, so that they take up the shock as a deep solid would. Atoms over 5.2 Å to the side of the first contact have a weaker friction, which takes up what would have spread sideways, unless the projectile has touched them or they're off their sites. Spin-polarised states are tried as atoms come loose, but only for H and for those with two or more unpaired electrons when free, and not always for fast ones, which can be taken out from 1 Å beyond a bond's length. If a trial's state is lower, and the atom or group that gains the moment is loose, that gets the difference back as motion, having been pulled back by too high a state. Otherwise the difference is lost. Whatever comes clear of the slab is taken out of the cell, and its energy is corrected for the rest of its way by calculating it and the slab apart. The run ends 60 fs after the last atom had 1 eV or was on its way out, or at a limit of time or steps. It goes on for up to 510 fs after the hardest collision while a halogen, or a projectile heavier than He, is driven in and most of the energy is potential, since it may then rebound. This one first stopped at 172 fs, and was continued in case a displaced atom had been slow only at its turning point. If a bond has changed, an atom other than H is over 2 Å from its place, or the slab has gained or lost an atom, it's then relaxed with its back held, which is a sudden quench.", "surface": "The slab was cut from the bulk crystal, with 5 atomic layers. The lowest 2 are held at the bulk's places. For this impact it was repeated sideways, to 2.58 times the area. The cell is Cu₁₅₅, over 170 Å², and 8.2 Å thick. Here only 31 atoms count as its back, and the rest are free.", "known_errors": "This is one trajectory, and no yield or mean. The first collision changes smoothly with the aim and the energy, but what leaves and what damage stays can change wholly with a shift of a few tenths of an Å, as a real surface's vibrations would bring. The surface is undamaged, where one under a plasma is soon disordered. The electrons stay in their ground state, so an ion's neutralisation energy and any heating of the electrons are left out. The usual cells' sizes and frictions were tested with the learned potential NEP89 and a ZBL repulsion, on 780 impacts of Ar at 25 to 75 eV on 13 surfaces, against cells of about 800 to 1,500 atoms, which for the amorphous ones were wider but no deeper. The projectile's fate was the same in 97%, and the energy that it kept differed by a mean 0.4% of the impact's. Where either cell lost an atom off its top, both lost as many in about 70%. The counts of broken bonds differed by 28% of their mean. In r²SCAN this method passed our check against measured scattering and trapping of noble gases on Pt and W, which doesn't test damage or sputtering. For Xe of 4 to 14 eV on Pt(111), the 89 of 96 trajectories that left at the measured angles lost a mean 47% of their energy, against 53% measured at 800 K (Rettner, Barker and Bethune, Phys. Rev. Lett. 67, 2183 (1991), read off a later replot). Their mean error was 11% of the loss, and 34% of its larger changes, of which 94% had the right sign. That met the mark that we had set beforehand. Of He atoms of 8, 15 and 25 eV on W(100), in a narrower cell of 64 atoms with the c(2×2) reconstruction, 0 of 32, 4 of 32, 9 of 32 weren't reflected, which a thin slab and a short run overstate, against 1%, 6%, 20% measured (van Gorkum and Kornelsen, Radiat. Eff. 52, 25 (1980)). That met the mark that we had set beforehand.", "depths": "Depths count down from the host's top, which is the highest atom of its own elements in the slab at rest, outside any loose molecule, and are negative above that. Bonds are judged by distance.", "first_atoms_near_the_line_of_flight_in_r²SCAN": [{"atom": "Cu", "depth_Å": 0.0, "off_the_line_by_Å": 0.1, "bonded_to": "9 Cu", "its_shortest_bond_Å": 2.51, "Bader_charge_e": -0.03}, {"atom": "Cu", "depth_Å": 2.08, "off_the_line_by_Å": 1.36, "bonded_to": "12 Cu", "its_shortest_bond_Å": 2.52, "Bader_charge_e": 0.03}, {"atom": "Cu", "depth_Å": 2.08, "off_the_line_by_Å": 1.47, "bonded_to": "12 Cu", "its_shortest_bond_Å": 2.52, "Bader_charge_e": 0.03}, {"atom": "Cu", "depth_Å": 2.08, "off_the_line_by_Å": 1.53, "bonded_to": "12 Cu", "its_shortest_bond_Å": 2.51, "Bader_charge_e": 0.03}], "outcome_in_r²SCAN": "The Ar is reflected, and keeps 5.21 eV (10.4% of its energy). Nothing else leaves within 531 fs. Once relaxed, atoms of the slab that have moved by over 1 Å: 2 Cu (the deepest began 2.1 Å beneath the host's top), of which 2 took a like atom's place. The furthest move is 2.53 Å. Bonds between its remaining atoms that are broken: 11 Cu–Cu. New ones: 11 Cu–Cu (2.51 to 2.55 Å). That is only a rearrangement, within 0.2 eV of the untouched slab's energy.", "the_trajectory_in_r²SCAN": {"fs": 531, "steps": 135, "the_projectile's_greatest_depth_Å": -1.05, "its_closest_approaches_Å": {"Cu": 1.23}, "what_came_clear": [{"what": "Ar", "through": "the top", "clear_after_fs": 89, "kinetic_energy_far_away_eV": 5.21, "degrees_from_the_normal": 19, "turned_by_degrees": 161, "cost_of_the_rest_of_its_way_when_taken_out_eV": 0.02}], "greatest_kinetic_energy_of_one_of_the_slab's_atoms_eV": {"Cu": {"in_the_trajectory": 40.36, "from_a_head-on_collision_of_two_free_atoms": 47.4}}, "where_the_energy_is_at_the_end_eV": {"the_motion_of_all_that_left": 5.21, "the_motion_of_all_that_stayed": 5.89, "potential_energy": 10.97, "taken_up_by_friction": 28.03, "lost_by_the_total's_error": -0.09}, "some_steps": {"columns": ["fs", "the projectile's depth, Å", "its kinetic energy, eV", "its nearest atom, Å", "the slab's kinetic energy, eV", "the potential energy, eV"], "rows": [[0.8, -3.97, 50.02, "Cu 3.97", 0.0, -0.03], [5.0, -3.32, 49.96, "Cu 3.32", 0.0, -0.02], [9.2, -2.67, 49.77, "Cu 2.67", 0.0, 0.15], [13.4, -2.02, 48.53, "Cu 2.03", 0.0, 1.35], [17.8, -1.38, 34.25, "Cu 1.41", 0.73, 14.72], [20.9, -1.09, 4.74, "Cu 1.23", 13.77, 31.8], [31.4, -1.34, 4.22, "Cu 2.58", 33.6, 12.29], [44.1, -1.9, 4.95, "Cu 2.85", 34.39, 10.66], [58.1, -2.55, 5.17, "Cu 3.24", 23.9, 21.08], [70.9, -3.16, 5.22, "Cu 3.68", 25.95, 18.8], [83.8, -3.78, 5.23, "Cu 4.18", 22.89, 21.78], [124.9, null, null, null, 13.52, 26.92], [501.3, null, null, null, 5.79, 11.59]]}}, "the_hardest_collision": {"about": "The step with the greatest force on the projectile, before anything had left. Its potential energy counts from the slab at rest and the projectile far away, and is a single point in each method on r²SCAN's structures. ", "fs": 20.9, "depth_Å": -1.09, "nearest_atom": "Cu", "distance_Å": 1.23, "r²SCAN_force_eV_per_Å": 134.2, "the_projectile's_kinetic_energy_eV": 4.74, "potential_energy_eV": {"r²SCAN": 31.79, "r²SCAN+rVV10": 31.59, "PBEsol": 30.93, "RPBE": 32.81}, "the_methods'_spread": "1.88 eV, which is 4% of the impact's energy"}, "afterwards": {"about": "The slab was relaxed in r²SCAN to forces of 0.07 eV/Å, which can leave a few tenths of an eV of strain. The lasting energy is that of this slab, and of each atom or group that was taken out, relaxed and at rest, over the untouched slab's and the free projectile's. The other methods' are single points on r²SCAN's structures. One k-point couples the damage to its periodic images, so each method's value includes +0.03 eV, by which a shifted 2×2 mesh changes r²SCAN's on the same structures.", "lasting_energy_eV (negative is downhill)": {"r²SCAN": 0.09, "r²SCAN+rVV10": 0.11, "PBEsol": 0.09, "RPBE": -0.11}, "methods_on_its_sign": "too near zero to tell", "the_furthest_moves_of_over_1_Å": ["Cu from -0.82 1.22 -2.08 to -0.10 -0.02 0.00", "Cu from -0.09 -0.03 0.00 to -0.81 1.23 -2.06"]}, "starting_structure": {"about": "36 atoms at and beneath the first contact, relaxed in r²SCAN. All places are in Cartesian Å, with x and y from the aim, and z from the host's top. The line of flight crosses x = y = 0 at z = 0.00.", "cell": [[13.081, 5.035, 0.0], [-10.901, 8.811, 0.0], [0.0, 0.0, 22.2]], "atoms": ["Cu -0.09 -0.03 0.00", "Cu 2.09 1.22 0.00", "Cu 2.09 -1.29 0.00", "Cu -0.09 2.49 0.00", "Cu -0.09 -2.56 0.00", "Cu -2.28 1.22 0.00", "Cu -2.27 -1.29 0.00", "Cu 4.27 -0.04 0.00", "Cu 2.09 3.74 0.00", "Cu 2.09 -3.81 0.00", "Cu -2.27 3.74 0.00", "Cu -2.28 -3.81 0.00", "Cu -4.45 -0.04 0.00", "Cu 4.27 2.48 0.00", "Cu 4.28 -2.56 0.00", "Cu -0.09 5.00 0.00", "Cu -0.09 -5.07 0.00", "Cu -4.45 2.49 0.00", "Cu 1.36 -0.03 -2.08", "Cu -0.82 1.22 -2.08", "Cu -0.82 -1.29 -2.08", "Cu 1.36 2.49 -2.08", "Cu 1.37 -2.55 -2.08", "Cu -3.00 -0.03 -2.08", "Cu 3.55 1.23 -2.08", "Cu 3.54 -1.29 -2.08", "Cu -0.82 3.75 -2.08", "Cu -0.81 -3.81 -2.08", "Cu -3.00 2.49 -2.08", "Cu -3.00 -2.55 -2.08", "Cu 0.64 1.23 -4.15", "Cu 0.64 -1.29 -4.16", "Cu -1.54 -0.03 -4.16", "Cu 2.82 -0.04 -4.15", "Cu -1.55 2.49 -4.16", "Cu -1.55 -2.55 -4.15"]}, "run_times": ["r²SCAN relaxation in VASP (155 atoms): 2,697 s on 32 vCPUs (Intel Xeon).", "single points of a free atom or molecule in VASP, in several spin states (r²SCAN) (1 atoms): 32 s on 16 vCPUs (AMD EPYC).", "a leg of a r²SCAN trajectory in VASP, 4 runs (156 atoms): 2,853 to 12,987 s each on 32 vCPUs (AMD EPYC, Intel Xeon).", "r²SCAN relaxation in VASP, after an impact, 2 runs (155 atoms): 5,208 to 11,849 s each on 32 vCPUs (AMD EPYC, Intel Xeon).", "single points in VASP (r²SCAN, r²SCAN+rVV10, PBEsol, RPBE), 3 runs (155 to 156 atoms): 1,262 to 1,713 s each on 32 vCPUs (AMD EPYC, Intel Xeon).", "single points of a free atom or molecule in VASP, in several spin states (r²SCAN, r²SCAN+rVV10, PBEsol, RPBE) (1 atoms): 54 s on 16 vCPUs (AMD EPYC).", "single point in VASP (r²SCAN), 2 runs (155 atoms): 1,850 to 2,319 s each on 32 vCPUs (AMD EPYC, Intel Xeon).", "r²SCAN single point in VASP, with Bader's charges by critic2 (155 atoms): 992 s on 32 vCPUs (Intel Xeon)."]}